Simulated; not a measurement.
{"formula": "PtTeSe", "space_group": "P2_1/m", "property": "band gap", "method": {"name": "HSE06, without phonons or spin–orbit coupling, but for the values that name the coupling", "program": "dft", "known_error": "In our tests HSE06 closed several narrow gaps, of up to 0.3 eV, and an optical one of 0.75 eV. A zero can also be false where the real crystal has a lower symmetry."}, "notes": ["The calculation keeps the crystal's symmetry, so it could miss a gap that needs orbitals or charges to order, or atoms to pair."], "values": {"band_gap_eV": 0.0, "band_gap_with_spin_orbit_eV": 0.0}, "structure": {"cell": {"a": 5.243, "b": 3.901, "c": 6.735, "beta": 90.54}, "sites": [["Pt", "2e", 0.0052, 0.25, 0.2417], ["Te", "2e", 0.2576, 0.25, 0.5886], ["Se", "2e", 0.7514, 0.25, 0.9178]], "relaxed_in": "r²SCAN+rVV10", "starting_structure": "a calculated one from the Alexandria database"}, "ground_state": {"method": "r²SCAN+rVV10", "program": "dft", "energy_above_hull_meV_per_atom": 19, "band_gap_eV": 0.0, "band_gap_with_spin_orbit_eV": 0.0, "magnetic_order": "none"}, "notes_on_the_results": {"notes": ["When HSE06 is made self-consistent with spin–orbit coupling, there is still no gap."]}, "run_times": {"this_property": ["HSE06 single point with band energies (6 atoms, 120 k-points, bands at 9 k-points): 24 s on 16 vCPUs (AMD EPYC).", "HSE06 single point (6 atoms, 120 k-points): 18 s on 16 vCPUs (AMD EPYC).", "r²SCAN+SOC single point with band energies (6 atoms, 200 k-points, with a search for the band edges over many further k-points): 20 s on 16 vCPUs (AMD EPYC).", "HSE06+SOC single point with band energies (6 atoms, 120 k-points, bands at 3 k-points): 3.0 min on 16 vCPUs (AMD EPYC).", "r²SCAN single point, 2 runs (6 atoms): 5 s (72 k-points) and 20 s (630 k-points) on 4 vCPUs (AMD EPYC).", "r²SCAN single point with band energies (6 atoms, 300 k-points, bands at 434 k-points): 11 s on 16 vCPUs (AMD EPYC).", "Together these used 69 vCPU-minutes."]}}